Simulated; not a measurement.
{"formula": "LaCuTeS", "space_group": "P2_1/c", "property": "lattice thermal conductivity", "of": {"temperature_K": 600}, "method": {"name": "the phonons' Boltzmann equation with three-phonon, four-phonon and isotope scattering, and wave-like tunnelling between branches, on forces from r²SCAN", "program": "The DFT code, phono3py 4.13 and FourPhonon 1.3, with our own scripts for the force constants", "known_error": "In our test of r²SCAN near 300 K on 7 crystals with such strongly damped phonons, it was typically a factor of 1.4 from the measured value, and mostly too low."}, "notes": ["The conductivity is a mean over directions, for the perfect lattice as it is at 0 K, whether or not that survives to this temperature.", "The force constants were fitted to the forces in 86 randomly displaced supercells, with Born charges found by perturbation theory with r²SCAN.", "The strongest bonds set the cubic forces' share, which says little of a loosely held atom.", "The carriers' medians are weighted by the heat that each mode carries, and that of the free path needn't be the product of the other two. These medians follow whichever modes still carry the heat, so more scattering can raise them.", "Branches are counted from the lowest at each wavevector.", "The phonons' mesh has 441 wavevectors, and a listed mode's share of the heat is that of all its equivalent wavevectors together. The modes nearest Γ also stand for the longer waves that the mesh misses, so their shares, and those of the lowest frequencies, depend on the mesh. The four-phonon rates are sampled at random, so the lifetime and share of a mode that is scattered mostly that way can be far off.", "Tunnelling between branches is in the conductivity, and is left out of the shares of the heat and of the medians.", "Wavevectors q are in the reciprocal axes of the conventional cell.", "The values leave out spin–orbit coupling.", "The remaining notes are on the crystal's structure and ground state.", "r²SCAN puts Cu's and Ag's filled d levels too high, so such a compound's gap is typically 0.6 to 1.1 eV too narrow, and can close.", "With spin–orbit coupling a gap in r²SCAN is usually too narrow, so it needn't be nearer the real one than the gap without."], "caution": "Some of these results are doubtful; see the notes after them.", "values": {"conductivity_W_per_m_K": 0.92, "conductivity_by_axis_W_per_m_K": {"a": 0.78, "b": 1.2, "c": 0.83}, "principal_conductivities_W_per_m_K": [0.73, 0.87, 1.2], "isotopically_pure_conductivity_W_per_m_K": 0.92, "conductivity_in_100_nm_grains_W_per_m_K": 0.78, "conductivity_by_axis_within_one_100_nm_grain_W_per_m_K": {"a": 0.65, "b": 0.97, "c": 0.72}, "frequency_below_which_heat_is_carried_in_100_nm_grains_cm-1": {"50%": 41, "90%": 113}, "percent_of_heat_by_the_lowest_three_branches_in_100_nm_grains": 74, "lattice_thermal_diffusivity_mm2_per_s": 0.54, "isochoric_heat_capacity_MJ_per_m3_K": 1.72, "heat_carriers": {"median_free_path_nm": 13, "median_speed_km_per_s": 2.1, "median_lifetime_ps": 6.1, "percent_of_heat_capacity_that_carries_half_the_heat": 0.62}, "frequency_below_which_heat_is_carried_cm-1": {"50%": 35, "90%": 98}, "percent_of_heat_by_frequency_cm-1": {"0 to 25": 26, "25 to 50": 47, "50 to 75": 12, "75 to 100": 5, "100 to 125": 3, "125 to 150": 1, "150 to 175": 0, "175 to 200": 0, "200 to 225": 1, "over 225": 4}, "percent_of_heat_by_branch": {"1": 26, "2": 25, "3": 27, "4": 2, "5": 1, "6": 1, "7 to 48": 17}, "modes_that_carry_the_most_heat": [{"branch": 3, "at": "q = (0, 1/7, 0)", "equivalent_wavevectors": 2, "frequency_cm-1": 27, "speed_km_per_s": 4.3, "lifetime_ps": 23, "percent_of_heat": 5.3}, {"branch": 3, "at": "q = (1/9, 0, 0)", "equivalent_wavevectors": 2, "frequency_cm-1": 23, "speed_km_per_s": 3.9, "lifetime_ps": 16, "percent_of_heat": 2.8}, {"branch": 3, "at": "q = (1/9, 1/7, 0)", "equivalent_wavevectors": 4, "frequency_cm-1": 35, "speed_km_per_s": 3.9, "lifetime_ps": 8.4, "percent_of_heat": 2.7}, {"branch": 3, "at": "q = (0, 0, 1/7)", "equivalent_wavevectors": 2, "frequency_cm-1": 24, "speed_km_per_s": 3.6, "lifetime_ps": 15, "percent_of_heat": 2.5}, {"branch": 3, "at": "q = (0, 1/7, 1/7)", "equivalent_wavevectors": 4, "frequency_cm-1": 37, "speed_km_per_s": 3.8, "lifetime_ps": 7.2, "percent_of_heat": 2.2}, {"branch": 2, "at": "q = (0, 1/7, 1/7)", "equivalent_wavevectors": 4, "frequency_cm-1": 21, "speed_km_per_s": 2.3, "lifetime_ps": 16, "percent_of_heat": 1.9}, {"branch": 3, "at": "q = (1/9, 0, −1/7)", "equivalent_wavevectors": 2, "frequency_cm-1": 33, "speed_km_per_s": 3.7, "lifetime_ps": 12, "percent_of_heat": 1.8}, {"branch": 2, "at": "q = (1/9, 1/7, 0)", "equivalent_wavevectors": 4, "frequency_cm-1": 20, "speed_km_per_s": 2.3, "lifetime_ps": 16, "percent_of_heat": 1.8}], "heat_capacity_weighted_anharmonic_linewidth_percent_of_frequency": 6.1, "that_linewidth_without_four_phonon_scattering_percent": 3.3, "cubic_forces_at_classical_thermal_displacements_percent_of_harmonic": 29, "four_phonon_percent_of_heat_carrying_phonons_scattering": 15, "tunnelling_percent_of_conductivity": 20}, "structure": {"cell": {"a": 6.514, "b": 7.792, "c": 7.512, "beta": 94.69}, "sites": [["La", "4e", 0.1428, 0.0292, 0.2765], ["Cu", "4e", 0.4289, 0.6541, 0.4564], ["Te", "4e", 0.3805, 0.1088, 0.7228], ["S", "4e", 0.0948, 0.7277, 0.4999]], "relaxed_in": "r²SCAN", "starting_structure": "a measured one from the Crystallography Open Database"}, "ground_state": {"method": "r²SCAN", "program": "dft", "energy_above_hull_meV_per_atom": 0, "magnetic_order": "none"}, "notes_on_the_results": {"notes": ["The direction of the lowest principal value lies 33° from the normal to b and c.", "The conductivity would be 19% higher without four-phonon scattering, and unchanged in the relaxation-time approximation.", "Our own correction for the longest sound waves, which phono3py's mesh samples poorly, gives 13% of the conductivity.", "The grains' walls are taken to scatter every phonon. The conductivity in grains includes 0.18 W/(m K) of tunnelling, which was calculated again with the walls' scattering added to the modes' widths. The values by axis within one grain include tunnelling.", "Tunnelling isn't calculated again for the mean values without four-phonon scattering and with one isotope of each element, but is held at 0.18 W/(m K).", "By the fitted force constants, the lowest optical mode at Γ is 59 cm⁻¹, moving the atoms mostly along c, with 47% of its kinetic energy on La, 34% on Te and 14% on Cu; and the lowest mode of the waves that double the cell, at q = (1/2, 0, 0), is 43 cm⁻¹, moving the atoms mostly along c, with 82% of its kinetic energy on La and 12% on S. A mode can be low because its atoms are heavy, so these shares needn't show which atom is held most loosely.", "At 600 K its phonons are strongly damped. Heat then also shifts their frequencies, which is left out, and can change the value by a third or more.", "A separate calculation of its harmonic spectrum, by frozen waves, found no imaginary mode at its own wavevectors."]}, "run_times": {"this_property": ["Drawing of randomly displaced supercells: 2 s on 4 vCPUs (Intel Xeon).", "r²SCAN single point, 45 runs: from 25 s (48 atoms, 6 k-points) to 4.2 min (80 atoms, 12 k-points) on 4 vCPUs, summing to 65 min.", "r²SCAN single point, 41 runs: from 15 s (48 atoms, 6 k-points) to 57 s (80 atoms, 2×2×2 k-mesh) on 16 vCPUs (AMD EPYC), summing to 22 min.", "r²SCAN single point, 4 runs (80 atoms, 6 k-points): 3 to 4 s each on one H100 GPU, summing to 14 s.", "r²SCAN DFPT permittivity and Born charges with their ground state (16 atoms, 112 k-points, further k-points of its own for the field's response): 11 s on one H100 GPU.", "phono3py and FourPhonon, phonon Boltzmann transport with three-phonon scattering and randomly sampled four-phonon processes, after a fit of force constants to given forces (16 atoms, 441 three-phonon q-points): 4.8 min on 16 vCPUs (AMD EPYC).", "Together these used 11 vCPU-hours and 25 s of an H100."]}}